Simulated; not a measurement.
{"formula": "HfC", "space_group": "Fm-3m", "property": "relaxed structure and ground state", "method": {"name": "BLYP", "program": "dft", "in_general": "The crystal is relaxed with density functional theory in a plane-wave PAW code, using BLYP, a GGA functional, with spin. DFT starts from a learned potential's guess (PET-MAD or PET-OMat) where that lies near the starting structure, and from the starting structure too where the guess goes far. A few collinear magnetic orders are tried wherever a moment survives, and the relaxation keeps the starting symmetry unless such an order lowers it. All this is at 0 K, for perfectly ordered crystals, without zero-point energy, spin–orbit coupling, a Hubbard U or long-range dispersion forces."}, "values": {"volume_Å3_per_atom": 12.98, "density_g_per_cm3": 12.19, "formation_energy_eV_per_atom": -0.899, "band_gap_eV": 0.0, "magnetic_order": "none"}, "structure": {"cell": {"a": 4.7}, "sites": [["Hf", "4a", 0, 0, 0], ["C", "4b", 0.5, 0.5, 0.5]], "relaxed_in": "BLYP", "starting_structure": "a calculated one from the Materials Project", "before_relaxation": {"space_group": "Fm-3m", "cell": {"a": 4.634}, "sites": [["Hf", "4a", 0, 0, 0], ["C", "4b", 0.5, 0.5, 0.5]]}}, "notes_on_the_results": {"notes": ["Relaxed HfC: space group Fm-3m, 2 atoms in the primitive cell, 12.98 Å³ per atom, 12.19 g/cm³", "Neighbours: Hf has 6 C at 2.35 Å and 12 Hf at 3.32 Å [HfC₆ octahedron]. C has 6 Hf at 2.35 Å.", "Formation energy: −0.899 eV per atom, from hcp Hf (space group P6_3/mmc) and graphite (space group P6_3/mmc).", "Magnetism: no moments. No lower state came from starting with parallel spins.", "Band gap (BLYP): none, so it is a metal. Its electrons could fill whole bands, but these overlap the next by at least 1.37 eV. The density of states at the Fermi level, averaged over about 0.1 eV, is 0.13 per eV per atom."]}, "run_times": {"this_calculation": ["BLYP single point, 4 runs (2 atoms): from 1 s (7×7×7 k-mesh, spin-polarised) to 2 s (13×13×13 k-mesh, spin-polarised, light settings) on 4 vCPUs (AMD EPYC), summing to 6 s.", "BLYP relaxation, 2 runs (2 atoms): 4 s (15×15×15 k-mesh, 5 steps) and 5 s (20×20×20 k-mesh, 4 steps) on 4 vCPUs (AMD EPYC).", "BLYP single point with band energies (2 atoms, 12×12×12 k-mesh, bands at 256 k-points): 2 s on 4 vCPUs (AMD EPYC).", "Together these used 68 vCPU-seconds."]}}